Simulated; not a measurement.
{"formula": "V2Cr4Ge3C3", "space_group": "C2/c", "property": "relaxed structure and formation energy", "method": {"name": "r²SCAN", "program": "dft", "known_error": "On magnetic metals in our tests, it missed measured formation enthalpies by 0.08 eV per atom and volumes by 2% on average. Its competing phases and elements may have used any of our builds. Put on one zero, their energies agreed within 0.13 meV per atom in nine of ten, but about one magnetic run in fifty ended in another state."}, "notes": ["A learned potential took the relaxation's first steps, and DFT finished it. No distortion of lower symmetry was looked for, except any that an order of spins or orbitals brings, so the crystal may be unstable against one.", "The hull is built from a list of measured and predicted phases of these elements, in the same method. Most of those were relaxed by a learned potential and then loosely by DFT, which in a few left the potential's cell as it was.", "In our tests the cohesive energies of 22 transition metals missed by 0.4 eV per atom on average, and a compound carries its elements' errors in proportion.", "The states at the Fermi level are averaged over about 0.1 eV.", "A label such as Cr1 counts that element's sites, in the structure's order.", "Our list of phases has no other structure of this formula, so none was compared.", "r²SCAN puts the magnetic metals Cr, Fe and Co too low in energy beside many of their compounds, so one that has been made can seem unstable, most of all where that element is among its competing phases. In our tests, the formation energies of CoSb, Co₂P, Zr₂Co, HfCo₂, FeGe, FeSi and Cr₃Si lay about 0.1 to 0.2 eV per atom above measured ones, but those of Pt's alloys with Cr or Fe (CrPt₃, FePt, FePt₃ and Fe₃Pt) lay about as far below.", "r²SCAN can give a metal moments that are too large, or that the real one lacks, and can choose the wrong order."], "caution": "Some of these results are doubtful; see the notes after them.", "values": {"formation_energy_eV_per_atom": -0.195, "energy_above_hull_meV_per_atom": 29, "cohesive_energy_eV_per_atom": 5.01, "band_gap_eV": 0.0, "states_at_fermi_level_per_eV_per_atom": 0.74, "unenhanced_sommerfeld_coefficient_mJ_per_K2_per_mol_of_atoms": 1.74, "density_g_per_cm3": 6.79, "volume_Å3_per_atom": 11.49, "magnetic_order": "antiferromagnetic", "kind_of_order_is_decided_in_this_method": false, "net_moment_μB_per_formula_unit": 0.0, "dimensions_of_bonding": 3, "is_polar": false, "nearest_neighbours_Å": {"Cr–C": 2.01, "V–C": 2.03, "Cr–Ge": 2.57}, "neighbours": {"V": "3 C (2 at 2.03 and 1 at 2.04 Å), 3 Ge at 2.60 Å, 8 Cr (2 at 2.75 and 6 at 2.98 Å) and 1 V at 2.79 Å", "Cr1 and Cr2": "3 C at 2.01 to 2.02 Å, 3 Ge at 2.57 to 2.58 Å, 5 Cr at 2.70 to 2.99 Å and 4 V at 2.75 to 2.98 Å", "Ge1 and Ge2": "4 Cr at 2.57 to 2.58 Å, 2 V at 2.60 Å and 6 Ge at 2.92 to 3.09 Å", "C1 and C2": "4 Cr at 2.01 to 2.02 Å and 2 V at 2.03 to 2.04 Å [CCr₄V₂ octahedron, angles 84 to 96°]"}, "lowest_mixture_of_other_formulas": [{"formula": "Cr3GeC", "space_group": "Cmcm", "share_of_atoms": 0.556, "formation_energy_eV_per_atom": -0.04, "structure_is_from": "the Materials Project"}, {"formula": "V6C5", "space_group": "P3_112", "share_of_atoms": 0.306, "formation_energy_eV_per_atom": -0.662, "structure_is_from": "the Materials Project"}, {"formula": "Ge", "share_of_atoms": 0.139}], "energy_above_that_mixture_meV_per_atom": 29}, "structure": {"cell": {"a": 8.931, "b": 5.167, "c": 12.318, "beta": 104.05}, "sites": [["V", "8f", 0.0527, 0.0837, 0.9081], ["Cr", "8f", 0.1123, 0.4167, 0.0873], ["Cr", "8f", 0.2207, 0.4163, 0.4129], ["Ge", "4e", 0, 0.5715, 0.25], ["Ge", "8f", 0.1727, 0.0893, 0.25], ["C", "4c", 0.25, 0.25, 0], ["C", "8f", 0.0826, 0.2476, 0.5]], "relaxed_in": "r²SCAN", "before_relaxation": {"source": "a calculated one from the Open Quantum Materials Database", "space_group": "C2/c", "cell": {"a": 8.891, "b": 5.129, "c": 12.395, "beta": 103.81}, "sites": [["V", "8f", 0.053, 0.0835, 0.9081], ["Cr", "8f", 0.1115, 0.417, 0.0843], ["Cr", "8f", 0.2218, 0.4163, 0.4158], ["Ge", "4e", 0, 0.5652, 0.25], ["Ge", "8f", 0.1756, 0.0918, 0.2497], ["C", "4c", 0.25, 0.25, 0], ["C", "8f", 0.083, 0.2494, 0.5]]}}, "notes_on_the_results": {"notes": ["Through its 3 C, V shares edges with 1 V and 2 Cr, and corners with 1 V (V–C–V 180°) and 8 Cr. Through its 3 C, each Cr shares edges with 1 V and 2 Cr, and corners with 4 V and 5 Cr (Cr–C–Cr 95 to 180°). That count leaves out Ge.", "The formation energy is relative to bcc V, antiferromagnetic bcc Cr, diamond Ge and graphite.", "The magnetic order is undecided, since the lowest states are too close to rank with confidence.", "Against the structure on which the magnetic orders were first compared, the lowest one's relaxation strains the crystal by up to 3.1% and shifts atoms by up to 0.05 Å."]}, "run_times": {"relaxation_and_ground_state": ["The learned potential PET-OMat, first guess at the structure, which DFT may not use (24 atoms): 10 s on 4 vCPUs (Intel Xeon).", "r²SCAN single point (24 atoms, 36 k-points, spin-polarised): 30 s on 4 vCPUs (AMD EPYC).", "r²SCAN single point, 64 runs: from 11 s (24 atoms, 120 k-points, light settings) to 2.4 min (24 atoms, 300 k-points, spin-polarised) on 16 vCPUs, summing to 45 min.", "r²SCAN relaxation, 7 runs: from 31 s (24 atoms, 144 k-points, 7 steps) to 3.5 min (24 atoms, 144 k-points, spin-polarised, 9 steps) on 16 vCPUs (AMD EPYC), summing to 11 min.", "r²SCAN single point, 2 runs (24 atoms, 120 k-points, spin-polarised, light settings): 61 s to 4.4 min each on 16 vCPUs (AMD EPYC).", "r²SCAN single point with band energies (24 atoms, 300 k-points, bands at 233 k-points, spin-polarised): 3.0 min on 16 vCPUs (AMD EPYC).", "Together these used 17 vCPU-hours."]}}